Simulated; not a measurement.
{"formula": "Fe2Ru4GaAl", "space_group": "P4/mmm", "property": "magnetic ground state among collinear orders", "method": {"name": "r²SCAN", "program": "dft", "known_error": "On metals of V to Ni other than oxides and halides in our tests, it told rightly whether a magnet has a net moment or is an antiferromagnet in 82 of 96, made strong magnets' net moments 14% too large on average, and gave moments to 13 of 22 that have no magnetic order. Its competing phases and elements may have used any of our builds. Put on one zero, their energies agreed within 0.13 meV per atom in nine of ten, but about one magnetic run in fifty ended in another state."}, "notes": ["The moments are spins alone, and a site's is that within a sphere whose radius is about 0.4 of its atom's shortest bond.", "A label such as Fe1 counts that element's sites, in the structure's order.", "Plain r²SCAN's moments in the antiferromagnetic metals that we tested were about right where the measured ones are large, but 1 to 2 μB too high where those are about 2 μB or less. Plain r²SCAN also gives moments, small or large, to many metals that have no magnetic order."], "caution": "Some of these results are doubtful; see the notes after them.", "structure": {"cell": {"a": 4.204, "c": 5.948}, "sites": [["Fe", "1a", 0, 0, 0], ["Fe", "1d", 0.5, 0.5, 0.5], ["Ru", "4i", 0, 0.5, 0.249], ["Ga", "1b", 0, 0, 0.5], ["Al", "1c", 0.5, 0.5, 0]], "relaxed_in": "r²SCAN", "starting_structure": "a calculated one from the Open Quantum Materials Database"}, "values": {"magnetic_order": "antiferromagnetic", "kind_of_order_is_decided_in_this_method": true, "net_moment_μB_per_formula_unit": 0.0, "site_moments_μB": {"Fe1": [3.06, -3.06], "Fe2": [3.15, -3.15], "Ru": [0.27, -0.27, 0.24, -0.24]}, "list_of_orders": [{"order": "the ground state's order (spins opposed in half of the Fe1–Fe1 pairs at 4.20 Å, half of the Fe2–Fe2 pairs at 4.20 Å, half of the Fe1–Fe2 pairs at 4.20 Å and all of the Fe1–Fe1 pairs at 5.94 Å)", "energy_meV_per_magnetic_atom": -51}, {"order": "parallel spins", "energy_meV_per_magnetic_atom": 0}, {"order": "spins opposed in none of the Fe1–Fe1 pairs at 4.20 Å, none of the Fe2–Fe2 pairs at 4.20 Å, half of the Fe1–Fe2 pairs at 4.20 Å and 1/3 of the Fe1–Fe1 pairs at 5.94 Å", "energy_meV_per_magnetic_atom": 30}, {"order": "spins opposed in all of the Fe1–Fe1 pairs at 4.20 Å, none of the Fe2–Fe2 pairs at 4.20 Å, half of the Fe1–Fe2 pairs at 4.20 Å and 1/3 of the Fe1–Fe1 pairs at 5.94 Å", "energy_meV_per_magnetic_atom": 62}]}, "ground_state": {"method": "r²SCAN", "program": "dft", "energy_above_hull_meV_per_atom": 0}, "notes_on_the_results": {"notes": ["By their coarse meshes of k-points, the list's energies can be several meV off.", "Spins are opposed in half of the Fe1–Fe1 pairs at 4.20 Å and in half of the Fe2–Fe2 pairs at 4.20 Å. The spins form alternating (101) layers, 3.4 Å apart.", "This is the lowest state found from ten collinear starts. The list's distances and energies, per Fe, are from rougher runs with fewer k-points, on the structure relaxed from parallel spins. With the two compared states relaxed and with the full k-points, this state lies 45 meV per Fe below parallel spins. The list leaves out further states, from +39 up.", "In its magnetic order, a distortion strains the crystal by up to 0.2%, which is averaged out in the structure that is given."]}}